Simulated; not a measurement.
{"formula": "SrV3O7", "space_group": "Pnma", "property": "surface energy and band edges", "of": {"face": "(1 1 0)", "termination": "O, with V at 0.37 Å beneath it as cut"}, "method": {"name": "r²SCAN+U (U = 1 eV on V) on a slab, with HSE06 for the band edges that are marked so", "program": "dft", "known_error": "Magnets with a gap are untested, and on ten faces of other crystals ionisation energies were on average 0.8 eV too low in r²SCAN and 0.4 eV off in HSE06, and up to 1.7 and 1.1 too low. No slab in those tests had a U."}, "notes": ["The slab was started in the crystal's magnetic order, and no other was tried at the face.", "The band edges are the crystal's own, and leave out the face's states in the gap.", "The moments are sizes, for each element's outermost atoms, however deep those lie. Each is within a sphere whose radius is about 0.4 of its atom's shortest bond, so a change in that bond at the face changes the value by that alone.", "The cut isn't flat, but goes round some atoms.", "The cut breaks 7.5 Sr–O (2.45 to 2.60 Å) and 5.0 V–O (1.97 Å) bonds per nm², for the two new faces together.", "The slab is bare and stoichiometric. A learned potential (PET-OMat) chose its cut and starting positions, from which r²SCAN+U relaxed it, with its middle held. A reconstruction may have been missed.", "The remaining notes are on the crystal's structure and ground state.", "r²SCAN+U can choose the wrong magnetic order, or give one to a crystal that really has none.", "A U can give moments to a compound with one d electron that really has none, as it does the metal SrVO₃, and VO₂, whose ions really pair."], "caution": "Some of these results are doubtful; see the notes after them.", "structure": {"cell": {"a": 10.928, "b": 10.469, "c": 5.28}, "sites": [["Sr", "4c", 0.0726, 0.25, 0.2201], ["V", "4c", 0.2929, 0.25, 0.7257], ["V", "8d", 0.1897, 0.5178, 0.7308], ["O", "4c", 0.4414, 0.25, 0.7173], ["O", "8d", 0.0457, 0.5518, 0.7413], ["O", "8d", 0.2272, 0.1201, 0.4919], ["O", "8d", 0.2314, 0.1203, 0.9649]], "relaxed_in": "r²SCAN+U (U = 1 eV on V)", "starting_structure": "a calculated one from the Materials Project", "slab": {"atoms": 132, "thickness_A": 22.7, "surface_cell": {"a": 5.28, "b": 15.13, "gamma": 90.0}}}, "values": {"surface_energy_J_per_m2": 0.89, "ionisation_energy_eV": 5.5, "electron_affinity_eV": 3.26, "ionisation_energy_hse06_eV": 6.44, "electron_affinity_hse06_eV": 2.69, "gap_at_face_eV": 1.41, "filled_surface_states_above_valence_top_eV": 0.23, "empty_surface_states_below_conduction_bottom_eV": 0.59, "tensile_surface_stress_averaged_over_directions_N_per_m": 0.1, "outer_atoms_move_out_from_slab_middle_A": {"O": -0.07}, "moment_within_spheres_of_topmost_atoms_μB": {"V": 1.19}, "their_moment_within_spheres_in_the_crystal_μB": {"V": 0.71}}, "ground_state": {"method": "r²SCAN+U", "program": "dft", "energy_above_hull_meV_per_atom": 10, "magnetic_order": "antiferromagnetic"}, "notes_on_the_results": {"notes": ["In HSE06 the crystal and the slab may have their open shells in different states, so its band edges are less sure.", "In the slab's middle, the orbitals that have a U started from the crystal's own filling. Near its faces they went on from a thinner slab's, which had started from that too. The free atoms were slightly shaken. Some or all of the outer V ions ended in another filling than the crystal's. The outer ions' other fillings weren't searched, and one may lie lower."]}, "run_times": {"this_property": ["The learned potential PET-OMat, first guess at the structure, which DFT may not use (44 atoms): 9 s on 4 vCPUs (AMD EPYC).", "The learned potential PET-OMat, screening and relaxations of candidate slabs, 4 runs: from 2.1 min (at most 96 atoms, 1 face) to 22 min (at most 200 atoms, 10 faces) on 16 vCPUs, summing to 34 min.", "r²SCAN+U relaxation in a fixed cell, 10 runs (spin-polarised): from 56 s (44 atoms, 8 k-points, cell with vacuum, 5 steps) to 9.8 min (132 atoms, 8 k-points, cell with vacuum, 8 steps) on 16 vCPUs (AMD EPYC), summing to 34 min.", "r²SCAN+U single point, 13 runs (spin-polarised): from 17 s (44 atoms, 24 k-points) to 3.6 min (132 atoms, 8 k-points, cell with vacuum) on 16 vCPUs (AMD EPYC), summing to 15 min.", "r²SCAN+U single point with band energies, 4 runs (spin-polarised): from 15 s (44 atoms, 12 k-points, bands at 1 k-point) to 9.7 min (132 atoms, 8 k-points, bands at 22 k-points, cell with vacuum) on 16 vCPUs (AMD EPYC), summing to 18 min.", "HSE06 single point with band energies (44 atoms, 12 k-points, bands at 2 k-points, spin-polarised): 77 s on 32 vCPUs (AMD EPYC).", "HSE06 single point, 2 runs (44 atoms, 6 k-points, spin-polarised, cell with vacuum): 36 to 56 min each on 16 vCPUs (AMD EPYC).", "HSE06 single point (88 atoms, 3 k-points, spin-polarised, cell with vacuum): 1.9 h on 32 vCPUs (AMD EPYC).", "Together these used 115 vCPU-hours.", "These runs were for 4 cuts of its faces together."]}}